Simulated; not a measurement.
{"formula": "WRh5Zn4", "space_group": "P4/mmm", "property": "electric field gradients and quadrupole couplings", "method": {"name": "r²SCAN", "program": "dft", "known_error": "In our tests on 74 crystals, 83 quadrupole couplings of various elements lay typically 10% from the measured ones, and within 25% four times in five, though small ones can be far off."}, "notes": ["The gradients are for atoms at rest. Vzz is the tensor's principal value of largest size. A coupling is the size of eQVzz/h, for the isotope's tabulated quadrupole moment Q (Stone, IAEA, INDC(NDS)-0833, 2021). A site's number counts its element's sites in the structure's order.", "Spin–orbit coupling is left out, which can move the gradients at and beside W. In our tests it moved some heavy elements' by next to nothing, and Bi's in Bi₂Se₃ by over half.", "We haven't compared a gradient at W with measurement, so the known error doesn't cover it."], "caution": "Some of these results are doubtful; see the notes after them.", "structure": {"cell": {"a": 2.911, "c": 15.987}, "sites": [["W", "1a", 0, 0, 0], ["Rh", "1d", 0.5, 0.5, 0.5], ["Rh", "2h", 0.5, 0.5, 0.1095], ["Rh", "2h", 0.5, 0.5, 0.3063], ["Zn", "2g", 0, 0, 0.2111], ["Zn", "2g", 0, 0, 0.4033]], "relaxed_in": "r²SCAN", "starting_structure": "a calculated one from the Alexandria database"}, "values": {"sites": {"W": {"Vzz_1e21_V_per_m2": 7.45, "asymmetry": 0.0}, "Rh1": {"Vzz_1e21_V_per_m2": 1.93, "asymmetry": 0.0}, "Rh2": {"Vzz_1e21_V_per_m2": 1.64, "asymmetry": 0.0}, "Rh3": {"Vzz_1e21_V_per_m2": 2.83, "asymmetry": 0.0}, "Zn1": {"Vzz_1e21_V_per_m2": 0.08, "asymmetry": 0.0, "Vzz_axis": "along c", "isotope": "67Zn", "quadrupole_coupling_size_MHz": 0.232, "highest_NQR_line_MHz": 0.07}, "Zn2": {"Vzz_1e21_V_per_m2": -0.28, "asymmetry": 0.0, "Vzz_axis": "along c", "isotope": "67Zn", "quadrupole_coupling_size_MHz": 0.832, "highest_NQR_line_MHz": 0.25}}}, "ground_state": {"method": "r²SCAN", "program": "dft", "energy_above_hull_meV_per_atom": 59, "magnetic_order": "none"}, "notes_on_the_results": {"notes": ["At Zn1, a coarser mesh of k-points changes the gradient by 23%.", "At Zn2, a coarser mesh of k-points changes the gradient by 5%.", "At W, Rh1, Rh2 and Rh3, a coarser mesh of k-points may change the gradient by up to a quarter, or by 0.04 × 10²¹ V/m² where it is small."]}, "run_times": {"this_property": ["r²SCAN single point with electric field gradients (10 atoms, 2,904 k-points): 21 s on 16 vCPUs (AMD EPYC).", "r²SCAN single point with electric field gradients (10 atoms, 1,452 k-points): 37 s on 4 vCPUs (AMD EPYC).", "Together these used 8.1 vCPU-minutes."]}}